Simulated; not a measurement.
{"formula": "Mg6AuIn2", "space_group": "P-62m", "property": "optical response and colour of a metal", "method": {"name": "r²SCAN", "program": "dft", "known_error": "In our tests on 21 metals, its reflectance near 633 nm missed the measured one by 4 percentage points in the median, but by 19 to 28 in copper, TiN and AuAl₂, and in an earlier test by 38 in VN."}, "notes": ["The spectrum is that of independent particles, without local fields or spin–orbit coupling. The free electrons' damping isn't calculated, but taken as 0.1 eV. The transitions between bands are smeared by 0.1 eV, and their lifetimes, which would smooth peaks and dips, are left out.", "A reflectance is a flat surface's at normal incidence, and the colour is that of its mirror reflection in daylight. They and ε are means over polarisations. The film is free-standing and has that mean ε, and the sunlight is AM1.5G. The sphere is far smaller than the wavelength, and a value for a range is a mean over photon energy.", "The lowest plasmon is taken as the first energy at which ε₁ rises through zero with an ε₂ under 2, or under 5 if that zero is sharp. The strongest peak of energy loss can lie far higher. Over 8 eV ε₁ often grazes zero, so the plasmon can be many eV wide, and another zero could have counted. Its energy hasn't been tested against measurement."], "values": {"unscreened_plasma_energy_of_free_electrons_eV": 5.37, "least_unscreened_plasma_energy_over_polarisations_eV": 4.85, "polarisation_of_plasmon_and_onset": "along c", "lowest_plasmon_eV": 10.74, "interband_onset_eV": null, "reflectance_percent": {"450 nm": 79, "550 nm": 77, "633 nm": 78, "650 nm": 79}, "permittivity_at_633_nm": {"ε1": -24, "ε2": 26}, "interband_ε2": {"0.5 eV": 78, "0.75 eV": 60, "1 eV": 48, "1.25 eV": 39, "1.5 eV": 49, "2 eV": 24, "3 eV": 8.5, "5 eV": 1.7}, "plasmonic_quality_−ε1/ε2_at_633_nm": 0.94, "colour_CIELAB": {"L*": 90, "a*": 1, "b*": -1, "C*": 2}, "sunlight_absorbed_by_an_opaque_piece_percent": 23, "daylight_through_a_10_nm_film_percent": 15, "width_of_hyperbolic_range_eV": 0.0, "absorption_of_a_small_sphere_in_water_um2_per_um3": {"400 to 700 nm": 8.6, "700 to 1350 nm": 2.5}, "mean_interband_ε2_from_800_to_2500_nm": 51}, "structure": {"cell": {"a": 8.06, "c": 3.438}, "sites": [["Mg", "3f", 0.3663, 0, 0], ["Mg", "3g", 0.7362, 0, 0.5], ["Au", "1a", 0, 0, 0], ["In", "2d", "1/3", "2/3", 0.5]], "relaxed_in": "r²SCAN", "starting_structure": "a calculated one from the Alexandria database"}, "ground_state": {"method": "r²SCAN", "program": "dft", "energy_above_hull_meV_per_atom": 0, "magnetic_order": "none"}, "notes_on_the_results": {"notes": ["The free electrons' plasma energy is 5.37 eV (4.8 across c and 6.3 along c). The plasmon is given for light polarised along c, where the crystal conducts best. With the transitions between bands, the lowest plasmon lies at 10.74 eV, where that polarisation's ε₁ rises through zero and ε₂, with the free electrons' part, is 0.40.", "For light polarised along c, the ε₂ of the transitions between bands is already over 1 at 0.3 eV, the lowest energy that is looked at, so no onset is given. A clear window, in which it stays under 1 just above the plasmon, is looked for only where the plasmon lies under 5 eV.", "At 633 nm, depending on the polarisation, it reflects 76% across c and 83% along c, a contrast of 7 points.", "The absorption of a small sphere of it in water has no strong, clear peak between 0.5 and 5 eV, but rises to 216 μm² per μm³ by 5 eV. The sphere's plasmon needs ε₁ near −3.5 and a small ε₂.", "From 1.21 eV to 1.54 eV, ε₁ is negative for one polarisation and positive for another. But to count as hyperbolic it has to be larger in size than ε₂ in both, and no such range is 0.05 eV wide. Within that stretch it comes nearest at 1.36 eV, where ε is 11 + 42i across c and −50 + 43i along c."]}, "run_times": {"this_property": ["r²SCAN single point with independent-particle optics (9 atoms, 468 k-points, 111 bands, k·p interpolation between the k-points): 82 s on 4 vCPUs (AMD EPYC)."]}}